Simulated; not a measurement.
{"formula": "CuGe2P3", "space_group": "Cc", "property": "band gap under pressure", "method": {"name": "r²SCAN, from cells of slightly less and more volume with the shape and atoms relaxed, at 0 K", "program": "dft", "known_error": "In our tests of r²SCAN on nine mostly stiff crystals without moments, the gap's dE/d ln V was on average 1.0 eV from the measured one and its dE/dP 7 meV per GPa, though a soft crystal's error per GPa can be many times that."}, "caution": "The crystal's structure or ground state is in some doubt; see the notes after the results.", "values": {"gap_slope_with_pressure_meV_per_GPa": 21.7, "gap_slope_with_log_volume_eV": -1.96, "least_direct_gap_slope_with_log_volume_eV": -4.67, "hydrostatic_bulk_modulus_GPa": 90.3}, "measured": ["Measured on CuGe2P3 (alloy, F-43m): bulk modulus 86.7 GPa.", "Measured on CuGe2P3 (E1, F-43m): bulk modulus 86.7 GPa."], "structure": {"cell": {"a": 6.535, "b": 11.348, "c": 6.549, "beta": 109.2}, "sites": [["Cu", "4a", 0, 0.0843, 0], ["Ge", "4a", 0.0035, 0.2477, 0.4945], ["Ge", "4a", 0.4824, 0.0823, 0.493], ["P", "4a", 0.1103, 0.078, 0.3638], ["P", "4a", 0.1195, 0.2469, 0.8781], ["P", "4a", 0.1354, 0.4179, 0.3748]], "relaxed_in": "r²SCAN", "starting_structure": "a calculated one from the Alexandria database"}, "ground_state": {"method": "r²SCAN", "program": "dft", "energy_above_hull_meV_per_atom": 0, "band_gap_eV": 0.18, "magnetic_order": "none"}, "notes_on_the_results": {"notes": ["With 1% less and more volume (steps of 0.01 in ln V), and the shape and atoms relaxed, the pressure changes by +0.92 and −0.88 GPa, which is a bulk modulus of 90.3 GPa. Each 1% of volume changes a by 0.32%, b by 0.33% and c by 0.34%, and the angles too.", "The r²SCAN gap changes by +19 meV when squeezed and by −20 meV when stretched, so dE/d ln V is −1.96 eV and dE/dP is 21.7 meV per GPa.", "The least direct gap changes by +45 meV when squeezed and by −48 meV when stretched, so its dE/d ln V is −4.67 eV and its dE/dP is 51.8 meV per GPa.", "The remaining notes are on the crystal's structure and ground state.", "In r²SCAN, a gap as narrow as this crystal's is often half the real one, or less."]}, "run_times": {"this_property": ["r²SCAN relaxation in a fixed cell, 7 runs (12 atoms, 192 k-points): from 13 s (1 step) to 45 s (4 steps) on 16 vCPUs, summing to 2.8 min.", "r²SCAN single point with band energies, 3 runs (12 atoms, bands at 152 k-points): from 17 s (108 k-points) to 20 s (96 k-points) on 16 vCPUs (AMD EPYC), summing to 57 s.", "Together these used 60 vCPU-minutes."]}}